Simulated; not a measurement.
{"formula": "YInO3", "space_group": "Pnma", "property": "dielectric response", "method": {"name": "r²SCAN perturbation theory, at 0 K", "program": "dft", "known_error": "In our tests against measurements, in r²SCAN, electronic permittivities of main-group and closed-shell compounds were typically 4% too high (65 crystals), and static ones from 20 to 40 were 16% off (20, mostly measured at room temperature)."}, "notes": ["The indices and the reflectance, at normal incidence, hold well below the gap and above the vibrations, and the polarisability is by Clausius and Mossotti's relation. A single permittivity is a mean over directions, and the single index and the reflectance follow from the mean electronic permittivity. The principal indices are listed lowest first, and the birefringence is their spread.", "Tensors have x along a and y in the plane of a and b, and a Born tensor is that of the atom at its site's listed position, with a row for each direction of the field. An element's sites are numbered in the structure's order.", "The listed frequencies are harmonic, at Γ and transverse, with each degenerate set given once. Stability away from Γ wasn't calculated.", "The remaining notes are on the crystal's structure and ground state.", "The gap in r²SCAN is typically 20 to 30% too narrow, by our tests."], "caution": "The crystal's structure or ground state is in some doubt; see the notes after the results.", "structure": {"cell": {"a": 5.809, "b": 8.117, "c": 5.483}, "sites": [["Y", "4c", 0.065, 0.25, 0.4771], ["In", "4a", 0, 0, 0], ["O", "4c", 0.4309, 0.25, 0.6429], ["O", "8d", 0.1913, 0.5744, 0.6872]], "relaxed_in": "r²SCAN", "starting_structure": "a calculated one from the Materials Cloud three-dimensional crystals database, as copied in the data set Massive Atomic Diversity"}, "values": {"static_permittivity": 35.9, "electronic_permittivity": 4.22, "ionic_permittivity": 31.7, "refractive_index": 2.06, "principal_refractive_indices": [2.027, 2.067, 2.072], "birefringence": 0.046, "reflectance_below_the_gap": 0.119, "electronic_polarisability_Å3_per_formula_unit": 7.99, "static_permittivity_tensor": [[18.0, 0, 0], [0, 69.7, 0], [0, 0, 20.0]], "electronic_permittivity_tensor": [[4.3, 0, 0], [0, 4.11, 0], [0, 0, 4.27]], "born_charges_e": [{"site": "Y", "mean": 3.79, "tensor": [[4.05, 0, 0.15], [0, 3.38, 0], [0.2, 0, 3.95]]}, {"site": "In", "mean": 3.33, "tensor": [[3.37, -0.07, 0.07], [-0.09, 3.32, -0.04], [0.15, 0.16, 3.3]]}, {"site": "O1", "mean": -2.41, "tensor": [[-2.2, 0, -0.53], [0, -2.41, 0], [-0.48, 0, -2.63]]}, {"site": "O2", "mean": -2.35, "tensor": [[-2.61, 0.21, 0.07], [0.25, -2.15, 0.01], [0.04, 0, -2.3]]}], "infrared_active_frequencies_cm-1": [62, 107, 129, 132, 164, 174, 180, 185, 186, 227, 246, 246, 288, 298, 306, 354, 375, 424, 428, 479, 525, 527, 529, 546, 588], "permittivity_that_each_adds": [18.9, 0.79, 0.37, 0.78, 2.03, 0.03, 0.88, 0.24, 0.75, 1.35, 0.05, 0.95, 0.96, 0.2, 0.34, 0.2, 1.22, 0.8, 0.44, 0.04, 0.15, 0.0, 0.0, 0.15, 0.07], "other_optical_frequencies_cm-1": [46, 101, 103, 124, 135, 138, 151, 153, 168, 210, 219, 225, 259, 275, 306, 306, 335, 347, 387, 391, 420, 429, 437, 445, 448, 462, 476, 534, 562, 564, 620, 630], "highest_polar_longitudinal_frequency_cm-1": 663}, "measured": ["Measured on YInO3 (P63cm): highest zone-centre phonon 611 cm⁻¹ (powder, 295 K, Raman).", "Measured on YInO3 (hexagonal, P63cm): static permittivity 10 (298 K, impedance analysis)."], "ground_state": {"method": "r²SCAN", "program": "dft", "energy_above_hull_meV_per_atom": 44, "magnetic_order": "none"}, "notes_on_the_results": {"notes": ["Of the 31.7 that the ions add to the mean permittivity, 18.9 comes from the vibration at 62 cm⁻¹ (kinetic energy 68% O, 20% In and 13% Y). The polar vibrations' mean frequency, weighted by what each adds and taken over inverse squares, is 77 cm⁻¹.", "The lowest optical vibration's kinetic energy is 53% O, 26% Y and 21% In, and the highest one's 100% O.", "The structure's symmetry forbids piezoelectricity.", "The remaining notes are on the crystal's structure and ground state.", "Another structure of this formula, a measured one (COD 4031663) in space group P6_3cm, lies 40 meV per atom below the crystal."]}, "run_times": {"this_property": ["r²SCAN DFPT Γ-point phonons, permittivity and Born charges with their ground state (20 atoms, 36 k-points, 144-point k-mesh for the field's response in a reduced basis): 2.8 min on 16 vCPUs (AMD EPYC)."]}}